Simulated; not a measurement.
{"formula": "VIr3", "space_group": "Pm-3m", "property": "surface energy and work function", "of": {"face": "(1 1 1)", "termination": "VIr3, with VIr3 at 2.20 Å beneath it as cut"}, "method": {"name": "r²SCAN on a slab", "program": "dft", "known_error": "In our r²SCAN tests, work functions were 0.2 eV too low on average and up to 0.7 (37 faces of 16 crystals), and five elements' mean surface energies within 21% of measurement; compounds' are untested."}, "notes": ["The surface stress is rough: in our test on one face of a metal, it went from 0.8 to 1.9 N/m with the mesh and the thickness.", "The cut breaks 23.9 Ir–Ir (2.69 Å) and 23.9 V–Ir (2.69 Å) bonds per nm², for the two new faces together.", "The slab is bare and stoichiometric. A learned potential (PET-OMat) chose its cut and starting positions, from which r²SCAN relaxed it. A reconstruction may have been missed, and no other thickness was tried.", "The values leave out spin–orbit coupling.", "The remaining notes are on the crystal's structure and ground state.", "A real form can lie above another if it is made at high pressure or temperature. DFT can also misrank two forms, as r²SCAN puts rutile above anatase, and hcp Co above bcc."], "caution": "The crystal's structure or ground state is in some doubt; see the notes after the results.", "structure": {"cell": {"a": 3.809}, "sites": [["V", "1a", 0, 0, 0], ["Ir", "3c", 0, 0.5, 0.5]], "relaxed_in": "r²SCAN", "starting_structure": "a measured one from the Crystallography Open Database", "slab": {"atoms": 28, "thickness_A": 15.4, "surface_cell": {"a": 5.39, "b": 5.39, "gamma": 60.0}}}, "values": {"surface_energy_J_per_m2": 2.75, "work_function_eV": 5.41, "tensile_surface_stress_averaged_over_directions_N_per_m": 3.1, "outer_atoms_move_out_from_slab_middle_A": {"V": -0.13, "Ir": -0.05}}, "ground_state": {"method": "r²SCAN", "program": "dft", "energy_above_hull_meV_per_atom": 19, "magnetic_order": "none"}, "notes_on_the_results": {"notes": ["The remaining notes are on the crystal's structure and ground state.", "The crystal lies 19 meV per atom above another structure of this formula, one from the Materials Project in space group P6_3/mmc."]}, "run_times": {"this_property": ["The learned potential PET-OMat, screening and relaxations of candidate slabs, 3 runs (at most 112 atoms): from 25 s (1 face) to 36 s (8 faces) on 16 vCPUs, summing to 89 s.", "r²SCAN relaxation in a fixed cell, 4 runs (cell with vacuum): from 35 s (28 atoms, 49 k-points, 4 steps) to 11 min (48 atoms, 35 k-points, 5 steps) on 16 vCPUs, summing to 14 min.", "r²SCAN single point, 3 runs (cell with vacuum): from 15 s (28 atoms, 121 k-points) to 1.9 min (48 atoms, 88 k-points) on 16 vCPUs (AMD EPYC), summing to 3.2 min.", "r²SCAN single point, 5 runs: from 29 s (4 atoms, 4,050 k-points) to 3.1 min (8 atoms, 2,200 k-points) on 4 vCPUs, summing to 8.2 min.", "Together these used 5.6 vCPU-hours.", "These runs were for 4 cuts of its faces together."]}}